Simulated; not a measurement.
{"formula": "Sr3Fe2O6", "space_group": "I4/mmm", "property": "surface energy and band edges", "of": {"face": "(1 0 1)", "termination": "FeO, with O at 0.40 Å beneath it as cut"}, "method": {"name": "r²SCAN+U (U = 2.5 eV on Fe) on a slab, with HSE06 for the band edges that are marked so", "program": "dft", "known_error": "Magnets with a gap are untested, and on ten faces of other crystals ionisation energies were on average 0.8 eV too low in r²SCAN and 0.4 eV off in HSE06, and up to 1.7 and 1.1 too low. No slab in those tests had a U."}, "notes": ["The slab was started in the crystal's magnetic order, and no other was tried at the face.", "The band edges are the crystal's own, and leave out the face's states in the gap.", "The moments are sizes, for each element's outermost atoms, however deep those lie. Each is within a sphere whose radius is about 0.4 of its atom's shortest bond, so a change in that bond at the face changes the value by that alone.", "The cut breaks 20.1 Sr–O (2.58 to 2.78 Å) and 5.0 Fe–O (1.98 Å) bonds per nm², for the two new faces together.", "With a U, the d or f electrons at a face may have several states, and no other was sought.", "The slab is bare and stoichiometric. A learned potential (PET-OMat) chose its cut and starting positions, from which r²SCAN+U relaxed it, with its middle held. A reconstruction may have been missed.", "The remaining notes are on the crystal's structure and ground state.", "In our tests on oxides, the gap in r²SCAN with a U missed measured ones by 0.5 eV on average, and was about as often too wide as too narrow.", "r²SCAN+U can choose the wrong magnetic order, or give one to a crystal that really has none."], "caution": "The crystal's structure or ground state is in some doubt; see the notes after the results.", "structure": {"cell": {"a": 3.899, "c": 20.017}, "sites": [["Sr", "2a", 0, 0, 0], ["Sr", "4e", 0, 0, 0.1805], ["Fe", "4e", 0, 0, 0.3977], ["O", "4e", 0, 0, 0.3033], ["O", "8g", 0, 0.5, 0.0843]], "relaxed_in": "r²SCAN+U (U = 2.5 eV on Fe)", "starting_structure": "a calculated one from the Materials Project", "slab": {"atoms": 110, "thickness_A": 19.1, "surface_cell": {"a": 7.8, "b": 10.38, "gamma": 100.8}}}, "values": {"surface_energy_J_per_m2": 0.91, "ionisation_energy_eV": 4.74, "electron_affinity_eV": 2.43, "ionisation_energy_hse06_eV": 5.32, "electron_affinity_hse06_eV": 2.04, "gap_at_face_eV": 2.18, "filled_surface_states_above_valence_top_eV": 0.14, "tensile_surface_stress_averaged_over_directions_N_per_m": 2.1, "outer_atoms_move_out_from_slab_middle_A": {"Fe": -0.14, "O": 0.09}, "moment_within_spheres_of_topmost_atoms_μB": {"Fe": 3.66}, "their_moment_within_spheres_in_the_crystal_μB": {"Fe": 3.73}}, "ground_state": {"method": "r²SCAN+U", "program": "dft", "energy_above_hull_meV_per_atom": 0, "magnetic_order": "antiferromagnetic"}, "notes_on_the_results": {"notes": ["The remaining notes are on the crystal's structure and ground state.", "Learned potentials relaxed some other structures of this formula and put them higher, and DFT didn't calculate them, so one may still be lower."]}, "run_times": {"this_property": ["The learned potential PET-OMat, first guess at the structure, which DFT may not use (22 atoms): 11 s on 4 vCPUs (AMD EPYC).", "The learned potential PET-OMat, screening and relaxations of candidate slabs, 4 runs: from 87 s (at most 96 atoms, 1 face) to 5.9 min (at most 200 atoms, 4 faces) on 16 vCPUs (AMD EPYC), summing to 14 min.", "r²SCAN+U relaxation in a fixed cell, 8 runs (spin-polarised, cell with vacuum): from 16 s (44 atoms, 9 k-points, 4 steps) to 9.5 min (132 atoms, 6 k-points, 9 steps) on 16 vCPUs (AMD EPYC), summing to 22 min.", "r²SCAN+U single point, 14 runs (spin-polarised): from 18 s (44 atoms, 9 k-points, cell with vacuum) to 7.0 min (132 atoms, 6 k-points, cell with vacuum) on 16 vCPUs (AMD EPYC), summing to 25 min.", "r²SCAN+U single point, 3 runs (22 atoms, spin-polarised): from 25 s (42 k-points) to 34 s (48 k-points) on 4 vCPUs (AMD EPYC), summing to 90 s.", "r²SCAN+U single point (132 atoms, 35 k-points, spin-polarised, cell with vacuum): 94 min on 32 vCPUs (Intel Xeon).", "r²SCAN+U single point with band energies, 4 runs (spin-polarised, cell with vacuum): from 2.0 min (66 atoms, 16 k-points, bands at 28 k-points) to 11 min (132 atoms, 6 k-points, bands at 17 k-points) on 16 vCPUs (AMD EPYC), summing to 22 min.", "r²SCAN+U single point with band energies (22 atoms, 20 k-points, bands at 1 k-point, spin-polarised): 18 s on 4 vCPUs (AMD EPYC).", "HSE06 single point with band energies (22 atoms, 20 k-points, bands at 6 k-points, spin-polarised): 69 s on 16 vCPUs (Intel Xeon).", "HSE06 single point (44 atoms, 9 k-points, spin-polarised, cell with vacuum): 34 min on 16 vCPUs (AMD EPYC).", "HSE06 single point (66 atoms, 4 k-points, spin-polarised, cell with vacuum): 74 min on 32 vCPUs (AMD EPYC).", "HSE06 single point, unfinished, 2 runs (88 atoms, 4 k-points, spin-polarised, cell with vacuum): 5.0 h each on 32 vCPUs (AMD EPYC).", "Together these used 442 vCPU-hours.", "These runs were for 4 cuts of its faces together."]}}